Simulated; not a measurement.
{"property": "XPS core-level shifts at a defect", "host": "β-Si₃N₄", "formula": "Si3N4", "space_group": "P6_3/m", "defect": "Zr on a site of Si", "symbol": "Zr_Si(0)", "charge": 0, "series": ["Core-level shifts of the host's atoms around a guest on a site of Si in β-Si₃N₄"], "method": "Every value is calculated by DFT, and not measured, in the plane-wave PAW program VASP 6.6.1. The cell has 168 sites, on a lattice from r²SCAN in our DFT code, with one mean-value k-point, a cutoff of 410 eV and the PAW files N, Si_GW and Zr_sv. The start is the lowest state of this charge in an earlier search of many sites, shapes and spins, in r²SCAN and HSE06. Its relaxation is in the meta-GGA r²SCAN, as a closed shell. That state's bonds, charges and core levels are used to choose at most three atoms, within 5.5 Å of the defect. On that structure, r²SCAN, the screened hybrid HSE06 and the GGA PBEsol give each one's binding energy as the difference of two total energies (ΔSCF), without and with a whole core hole. Its electron leaves the cell, the valence electrons relax, and the atoms and the other core electrons are held. The hole has no spin, and there is no spin–orbit coupling. Such an energy holds a constant of the PAW file, so only its shift is given, from a reference in the same supercell. Our own code aligns each cell with the perfect one by its far atoms' core levels, and takes out the potential of a charged defect's images, as Kumagai and Oba's point charges (Phys. Rev. B 89, 195205) in the crystal's calculated static permittivity. Bader charges are from critic2, with the smooth valence density summed in the whole density's basins, so they can differ from all-electron ones. The warm-ups start from neutral atoms' density, which in a charged cell draws a harmless warning from VASP's mixer (BRMIX).", "definitions": "A positive shift is to a higher binding energy. It's that between two peaks of one sample, with one Fermi level, in the limit of few defects. A defect that moves the Fermi level also moves all the peaks together, which isn't counted. A charged defect's own potential is counted, with no screening by free carriers or by a nearby defect of the other sign. The initial-state part is from the Kohn–Sham core level in the ground state, and the screening part is the rest, which is negative where the electrons screen the hole better than at the reference. The final state is the one that an SCF with a closed shell reached, and there are no satellites, widths or intensities. Few atoms lie beside a dilute defect, so a shift doesn't show that its peak could be seen. A small v is a vacancy.", "lab_check": "This method missed its lab check, whose mark was a mean miss of 25%. On 36 shifts of a host's atom with one or two known bonds changed, r²SCAN's mean miss was 0.63 eV, or 56% of the measured shifts' mean size (59% in HSE06 and 52% in PBEsol). Of the 34 that were measured at 0.3 eV or more, it gave 33 the right sign and 1 almost no shift, but it gave the smaller shift of Si–H in silicon the wrong sign. All are lines of O, C, Si, Ge or As, so no metal's line was checked, and none was measured at a lone defect in a bulk crystal. They are of the same bond at a surface, at an interface or in a film, where its strain, screening and charge differ. Our shift was too large in 13 of the 14 where our defect was charged (mostly O–H), and too small in 15 of the 22 where it was neutral. On 6 shifts between two forms of a guest, mostly in heavily doped or implanted samples, r²SCAN's mean miss was 2.55 eV (89%), with every sign right. Most of that miss is from two shifts in SiO₂ between forms of opposite charge, which it made about 2.5 times too large.", "known_error": "In our tests in r²SCAN, a cell about twice as large moved 35 shifts at 16 charged defects by a mean 0.02 eV (1.5% of their mean size) and at most 0.08, and 12 shifts at 6 neutral ones by a mean 0.04 eV (6%) and at most 0.15, at a deep defect in silicon. A cutoff of 600 eV with harder PAW files for the light elements moved 20 shifts by a mean 0.01 eV (0.7%). Like atoms' core levels in the perfect cells differ by up to 0.04 eV, and mostly by under 0.01, so a shift of under 0.1 eV means little. Searching 61 defects again, with three times the random moves, found a lower state at 7 of their 183 stable charges (4%).", "notes": ["Zr's own line isn't given, as this defect is the reference for Zr's other forms in this crystal.", "In our tests on a few gas molecules, the frozen core of this PAW file for Si made Si 2p shifts about 10% larger than all-electron ΔSCF's in PySCF with bonds to F or Cl, and about 20% with bonds to O."], "lines": [{"line": "N 1s", "atom": "N4", "which": "the N whose bonds the defect changes most, or one of several such, which is on or near a site of its own, 2.0 Å from the nearest part of the defect", "neighbours_in_r²SCAN": "2 Si at 1.68 to 1.69 Å and 1 Zr at 2.00 Å", "Bader_charge_in_r²SCAN_e": -2.13, "against": "the line of N on the same kind of site in the perfect crystal", "shift_eV": {"r²SCAN": -0.83, "HSE06": -0.82, "PBEsol": -0.78}, "shift_from_the_mean_line_of_all_its_sites_eV": {"r²SCAN": -1.13, "HSE06": -1.12, "PBEsol": -1.07}, "agreement_between_methods": "The three methods agree on the sign. They span 0.05 eV, or 6% of their mean size.", "parts_in_r²SCAN_eV": {"initial_state": -0.6, "screening": -0.23}, "alignment_and_images_included_in_r²SCAN_eV": 0.09, "reference_sites_in_r²SCAN": [{"share": 0.75, "neighbours": "3 Si at 1.73 to 1.74 Å", "Bader_charge_e": -2.31, "shift_from_the_mean_eV": 0.1}, {"is_this_atom's": true, "share": 0.25, "neighbours": "3 Si at 1.73 Å", "Bader_charge_e": -2.31, "shift_from_the_mean_eV": -0.3}]}, {"line": "N 1s", "atom": "N6", "which": "of the N at and around the defect, the one with the largest positive initial-state shift, which is on or near a site of its own, 2.8 Å from the nearest part of the defect", "neighbours_in_r²SCAN": "3 Si at 1.76 to 1.77 Å and 1 Zr at 2.83 Å", "Bader_charge_in_r²SCAN_e": -2.31, "against": "the line of N on the same kind of site in the perfect crystal", "shift_eV": {"r²SCAN": 0.4, "HSE06": 0.43, "PBEsol": 0.39}, "shift_from_the_mean_line_of_all_its_sites_eV": {"r²SCAN": 0.5, "HSE06": 0.53, "PBEsol": 0.48}, "agreement_between_methods": "The three methods agree on the sign. They span 0.04 eV, or 10% of their mean size.", "parts_in_r²SCAN_eV": {"initial_state": 0.55, "screening": -0.15}, "alignment_and_images_included_in_r²SCAN_eV": 0.09, "reference_sites_in_r²SCAN": [{"is_this_atom's": true, "share": 0.75, "neighbours": "3 Si at 1.73 to 1.74 Å", "Bader_charge_e": -2.31, "shift_from_the_mean_eV": 0.1}, {"share": 0.25, "neighbours": "3 Si at 1.73 Å", "Bader_charge_e": -2.31, "shift_from_the_mean_eV": -0.3}]}, {"line": "Si 2p", "atom": "Si13", "which": "of the Si at and around the defect, the one with the largest initial-state shift, which is on or near a site of its own, 3.2 Å from the nearest part of the defect", "neighbours_in_r²SCAN": "4 N at 1.68 to 1.74 Å", "Bader_charge_in_r²SCAN_e": 3.09, "against": "the line of Si in the perfect crystal", "shift_eV": {"r²SCAN": -0.24, "HSE06": -0.24, "PBEsol": -0.23}, "agreement_between_methods": "The three methods agree on the sign. They span 0.01 eV, or 4% of their mean size.", "parts_in_r²SCAN_eV": {"initial_state": -0.22, "screening": -0.02}, "alignment_and_images_included_in_r²SCAN_eV": 0.09, "reference_sites_in_r²SCAN": [{"neighbours": "4 N at 1.73 to 1.74 Å", "Bader_charge_e": 3.08}]}], "structure_in_r²SCAN": {"shape": "One Zr lies on a 4-fold site of Si, with 5 N at 2.00 to 2.83 Å.", "largest_force_eV_per_Å": 0.02, "triplet_above_the_closed_shell_at_this_structure_and_k_point_eV": 4.24, "nearest_and_most_shifted_atoms": {"columns": "atom, x, y and z (Å from the defect's middle), Bader charge (e), and initial-state shift (eV; N 1s and Si 2p) from its own site in the perfect crystal, or for one of the defect's own atoms from its reference", "rows": ["Zr1 0.000 0.000 0.000 +2.34 –", "N2 -0.108 0.990 -1.732 -2.13 -0.70", "N3 -0.108 0.991 1.732 -2.13 -0.70", "N4 1.484 -1.340 -0.002 -2.13 -0.60", "N5 -1.615 -1.209 0.001 -2.13 -0.39", "N6 2.565 1.199 -0.001 -2.31 +0.55", "Si7 2.960 -0.525 -0.003 +3.08 -0.05", "Si8 -0.112 -0.099 3.016 +3.09 -0.19", "Si9 -0.113 -0.099 -3.017 +3.09 -0.19", "Si10 -0.309 2.657 -1.527 +3.08 -0.09", "Si11 -0.308 2.659 1.531 +3.09 -0.09", "N12 -1.128 2.974 0.002 -2.31 +0.30", "Si13 1.127 -2.986 0.005 +3.09 -0.22", "Si14 -2.342 -1.665 -1.473 +3.09 -0.10", "Si15 -2.341 -1.666 1.476 +3.09 -0.10", "N16 1.272 -1.150 2.906 -2.31 +0.17", "Si17 2.633 2.189 1.459 +3.08 +0.20"]}, "primitive_cell_Å": ["0.0000 0.0000 -2.9061", "3.8027 -6.5865 0.0000", "-7.6055 0.0000 0.0000"], "supercell_matrix": [[0, 2, 1], [0, 1, -1], [-4, -1, 0]], "nearest_image_Å": 13.2}, "run_times": ["r²SCAN relaxation in VASP, with core levels and a triplet's single point (168 atoms): 679 s on 16 vCPUs (AMD EPYC).", "r²SCAN relaxation of the perfect cell in VASP, with core levels and Bader charges (168 atoms): 447 s on 16 vCPUs (AMD EPYC).", "r²SCAN single point in VASP, and its Bader charges in critic2, 2 runs (168 atoms): 254 to 265 s each on 16 vCPUs (AMD EPYC).", "r²SCAN single points without a core hole and with each, in VASP, from a semilocal warm-up, 3 runs (168 atoms): 382 to 929 s each on 16 vCPUs (AMD EPYC).", "HSE06 single point without a core hole, in VASP, from a semilocal warm-up, 2 runs (168 atoms): 684 to 774 s each on 16 vCPUs (AMD EPYC, Intel Xeon).", "HSE06 single point with a core hole, in VASP, from a semilocal warm-up, 6 runs (168 atoms): 599 to 873 s each on 16 vCPUs (AMD EPYC, Intel Xeon).", "PBEsol single points without a core hole and with each, in VASP, from a semilocal warm-up, 3 runs (168 atoms): 148 to 379 s each on 16 vCPUs (AMD EPYC, Intel Xeon).", "PBEsol single point without a core hole, in VASP, from a semilocal warm-up (168 atoms): 168 s on 16 vCPUs (AMD EPYC)."]}